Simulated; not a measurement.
{"formula": "SrNi6Sn6", "space_group": "Immm", "property": "relaxed structure and formation energy", "method": {"name": "r²SCAN", "program": "dft", "known_error": "On alloys and other crystals with few anions or none in our tests, it missed measured formation enthalpies by 0.05 eV per atom and volumes by 1.5% on average. Its competing phases and elements may have used any of our builds. Put on one zero, their energies agreed within 0.13 meV per atom in nine of ten, but about one magnetic run in fifty ended in another state."}, "notes": ["A learned potential took the relaxation's first steps, and DFT finished it. No distortion of lower symmetry was looked for, except any that an order of spins or orbitals brings, so the crystal may be unstable against one.", "The values with spin–orbit coupling rest on a further run, with no atom moved. All the others leave it out.", "The hull is built from a list of measured and predicted phases of these elements, in the same method. Most of those were relaxed by a learned potential and then loosely by DFT, which in a few left the potential's cell as it was.", "In our tests the cohesive energies of 22 transition metals missed by 0.4 eV per atom on average, and a compound carries its elements' errors in proportion.", "The states at the Fermi level are averaged over about 0.1 eV.", "A label such as Ni1 counts that element's sites, in the structure's order.", "The formation energy is relative to fcc Sr (ferromagnetic in r²SCAN, unlike the real metal; the moments lower that metal by about 8 meV per Sr atom), ferromagnetic fcc Ni and grey Sn.", "Our list of phases has no other structure of this formula, so none was compared.", "r²SCAN puts grey tin, the reference for Sn, about 0.1 eV per atom too far below white tin, the metal (against the real difference in Mehl et al., arXiv:2010.07168). So a metal's formation energy can be about 0.1 eV too high for each Sn atom, as our fit to measured intermetallics also finds, with a wide scatter. That changes its energy above the hull only where elemental Sn is a competing phase."], "structure": {"cell": {"a": 5.427, "b": 8.68, "c": 9.361}, "sites": [["Sr", "2a", 0, 0, 0], ["Ni", "4h", 0, 0.2497, 0.5], ["Ni", "8k", 0.25, 0.25, 0.25], ["Sn", "4g", 0, 0.3388, 0], ["Sn", "4i", 0, 0, 0.3386], ["Sn", "4j", 0.5, 0, 0.1733]], "relaxed_in": "r²SCAN", "before_relaxation": {"source": "a calculated one from the Alexandria database", "space_group": "Immm", "cell": {"a": 5.472, "b": 8.776, "c": 9.465}, "sites": [["Sr", "2a", 0, 0, 0], ["Ni", "4h", 0, 0.2504, 0.5], ["Ni", "8k", 0.25, 0.25, 0.25], ["Sn", "4g", 0, 0.3387, 0], ["Sn", "4i", 0, 0, 0.3386], ["Sn", "4j", 0.5, 0, 0.1731]]}}, "values": {"formation_energy_eV_per_atom": -0.187, "energy_above_hull_meV_per_atom": 128, "cohesive_energy_eV_per_atom": 3.98, "band_gap_eV": 0.0, "states_at_fermi_level_per_eV_per_atom": 0.59, "unenhanced_sommerfeld_coefficient_mJ_per_K2_per_mol_of_atoms": 1.39, "density_g_per_cm3": 8.68, "volume_Å3_per_atom": 16.96, "magnetic_order": "none", "formation_energy_with_spin_orbit_eV_per_atom": -0.185, "band_gap_with_spin_orbit_eV": 0.0, "states_at_fermi_level_with_spin_orbit_per_eV_per_atom": 0.59, "dimensions_of_bonding": 3, "is_polar": false, "nearest_neighbours_Å": {"Ni–Sn": 2.64, "Sn–Sn": 2.8, "Sr–Sn": 2.94}, "neighbours": {"Sr": "8 Sn (2 at 2.94, 4 at 3.16 and 2 at 3.17 Å) and 12 Ni (8 at 3.47 and 4 at 3.48 Å)", "Ni1": "6 Sn (2 at 2.64, 2 at 2.71 and 2 at 2.82 Å), 4 Ni at 2.70 Å and 2 Sr at 3.48 Å", "Ni2": "6 Sn (2 at 2.66, 2 at 2.69 and 2 at 2.81 Å), 4 Ni (2 at 2.70 and 2 at 2.71 Å) and 2 Sr at 3.47 Å", "Sn1": "7 Sn (1 at 2.80, 2 at 3.36 and 4 at 3.41 Å), 6 Ni (4 at 2.81 and 2 at 2.82 Å) and 1 Sr at 2.94 Å", "Sn2": "6 Ni (2 at 2.64 and 4 at 2.69 Å), 7 Sn (1 at 3.02, 2 at 3.12 and 4 at 3.41 Å) and 1 Sr at 3.17 Å", "Sn3": "6 Ni (4 at 2.66 and 2 at 2.71 Å), 5 Sn (2 at 3.12, 1 at 3.24 and 2 at 3.36 Å) and 2 Sr at 3.16 Å"}, "lowest_mixture_of_other_formulas": [{"formula": "Ni6Sn5", "space_group": "C2/c", "share_of_atoms": 0.564, "formation_energy_eV_per_atom": -0.226, "structure_is_from": "our own calculations"}, {"formula": "SrNiSn2", "space_group": "Cmcm", "share_of_atoms": 0.308, "formation_energy_eV_per_atom": -0.519, "structure_is_from": "the Materials Project"}, {"formula": "Ni3Sn2", "space_group": "Pnma", "share_of_atoms": 0.128, "formation_energy_eV_per_atom": -0.215, "structure_is_from": "the Materials Project"}], "energy_above_that_mixture_meV_per_atom": 128}, "notes_on_the_results": {"notes": ["No lower state came from starting with parallel or opposed spins."]}, "run_times": {"relaxation_and_ground_state": ["The learned potential PET-OMat, first guess at the structure, which DFT may not use (13 atoms): 6 s on 4 vCPUs (AMD EPYC).", "r²SCAN single point, 6 runs (13 atoms): from 12 s (160 k-points, light settings) to 51 s (160 k-points, spin-polarised, light settings) on 4 vCPUs (Intel Xeon), summing to 3.6 min.", "r²SCAN single point, 5 runs: from 16 s (13 atoms, 500 k-points) to 27 s (26 atoms, 80 k-points, spin-polarised, light settings) on 16 vCPUs (Intel Xeon), summing to 1.9 min.", "r²SCAN relaxation (13 atoms, 180 k-points, 5 steps): 13 s on 16 vCPUs (Intel Xeon).", "r²SCAN single point with band energies (13 atoms, 256 k-points, bands at 182 k-points): 13 s on 16 vCPUs (Intel Xeon).", "r²SCAN single point with density of states (13 atoms, 108 k-points, 864-point k-mesh for the density of states): 9 s on 16 vCPUs (Intel Xeon).", "r²SCAN+SOC single point with density of states (13 atoms, 108 k-points, 864-point k-mesh for the density of states): 40 s on 16 vCPUs (AMD EPYC).", "Together these used 64 vCPU-minutes."]}}